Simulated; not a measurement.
{"fragment": "SiI2CH3", "formula": "SiCH3I2", "face": "HfSi(210)", "about": "Part of a network of reactions for the thermal atomic layer deposition of HfSi on itself. The slab was cut from the crystal at rev-vdW-DF2's lattice (a = 6.878, b = 3.778, c = 5.234 Å), and is 6.0 Å thick, with its lowest 42% of atoms held and Si outermost. In rev-vdW-DF2 it had the lowest surface energy of 39 endings of 9 low-index faces that aren't polar, each in its smallest cell, at chemical potentials midway between those of the film's equilibria with its two neighbouring solids. In rev-vdW-DF2's tests of this slab with Cl, CO and an adatom, a finer k-mesh than the energies' moved an energy of adsorption by up to 0.004 eV (0.2%), a wider cell (where the site was the same) by 0.009 eV (0.5%), and more held layers by 0.07 eV (4.1%), where the percentages are of those energies' mean size.", "method": "Plane-wave PAW DFT. rev-vdW-DF2 made the structures and vibrations, from starts that learned potentials proposed, and r²SCAN+rVV10, optB88-vdW and RPBE are single points on those structures. optB88-vdW is close kin to rev-vdW-DF2, so their agreement shows little, and RPBE has no dispersion, so it binds large fragments too weakly. A star marks what is adsorbed. Each fragment is alone in its cell on a clean face, where a film that grows is crowded and rough. Energies are electronic, with no zero-point energy unless they say so. The slab is Hf24Si24, with its lowest 20 atoms held, in a cell of 1.07 nm² by 22.5 Å, with a dipole correction. Its k-mesh is 2×2 shifted for structures and 3×3 for energies, which are extrapolated from a Gaussian smearing of 0.2 eV. Each energy had a search for lower electronic states. rev-vdW-DF2's also tested for a magnet, and the other methods have spin only where it found one. Free molecules and solids were relaxed in rev-vdW-DF2 too, in cells and meshes of their own, and each method has one cutoff for them and the slab. Atoms count as bonded within 1.22 times the sum of their covalent radii plus 0.1 Å, and hollows of different stacking aren't told apart. Wavenumbers are with the slab held still, so by the reduced mass the stretch of a bond to one of its atoms is too low, by up to about half where that atom is much the lighter.", "search": "The learned potential PET-MAD relaxed 112 starts, which were made by docking it at random sites. It then tried 64 changes to the lowest. Another learned potential relaxed 144 more starts. DFT relaxed 2 of the proposed structures.", "known_errors": ["Against 9 binding energies of H, O and small molecules on Ru, Rh and Ir, derived from measurements, the mean absolute error was 0.33 eV (29% of the mean size) in rev-vdW-DF2, 0.49 (43%) in r²SCAN+rVV10, 0.33 (29%) in optB88-vdW and 0.29 (25%) in RPBE. In rev-vdW-DF2, all of them were too strong. RPBE's error is mostly that of NH₃ and two alkanes, which it binds too weakly or not at all. In rev-vdW-DF2, 7 differences between them of over 0.2 eV (0.61 on average) were 25% off, and 100% had the right sign. So rev-vdW-DF2 missed our pass mark (0.2 eV and 25%, with differences under 50% off and 85% right in sign). Trends between faces are barely tested. No measured case had a halogen, a precursor or a large ligand, or was on Mo or a compound.", "A random 75 early fragments were searched again, about three times as hard and from another seed. In rev-vdW-DF2 that found a state over 0.1 eV lower (3% of a mean formation energy) in 6 of them, by at most 0.8 eV. The larger ones among them had had about 50 to 65 starts on PET-MAD, where later ones have 112."], "first_starts_that_became_something_else_on_PET-MAD": {"SiICH3* + I*": 35, "SiCH3* + 2 I*": 20}, "formation_energy_eV": {"reaction": "CH4(g) + SiH4(g) + 2 HI(g) → SiI2CH3* + 3.5 H2(g)", "rev-vdW-DF2": -3.46, "r²SCAN+rVV10": -3.46, "optB88-vdW": -3.52, "RPBE": -1.99, "range": "1.53 eV, 49% of their mean size (0.06 eV without RPBE)", "signs": "agree"}, "in_rev-vdW-DF2": {"bonded": "Si to 1 Hf; I to 1 Hf (×2)", "bonds_to_the_slab_Å": {"Si5–Hf(s)": [2.64], "I6–Hf(s)": [2.99], "I7–Hf(s)": [2.94]}, "own_bonds_Å": {"C1–H2": 1.1, "C1–H3": 1.1, "C1–H4": 1.1, "C1–Si5": 1.9, "Si5–I6": 2.75, "Si5–I7": 2.74}, "bader_charge_e": -0.65, "bader_charges_e": {"C1": -0.71, "H2": 0.03, "H3": 0.02, "H4": 0.03, "Si5": 0.93, "I6": -0.47, "I7": -0.47}, "work_function_eV": {"clean": 4.4, "with_it": 4.41}, "d_band_centre_of_the_bonded_atoms_when_clean_eV": 1.4, "largest_move_of_a_slab_atom_Å": 0.17, "wavenumbers_cm-1": "31 37 40 69 92 97 121 135 161 177 200 248 647 730 746 1206 1386 1391 2930 3004 3037", "poses_and_their_eV_above_it_on_the_structures_mesh": [["Si to 1 Hf; I to 1 Hf (×2)", 0.0], ["Si to 1 Hf; I to 1 Hf (×2)", 0.16]], "structure_Å": "C1 0.00 0.00 3.24; H2 -0.46 -0.22 4.21; H3 1.00 -0.47 3.20; H4 0.12 1.09 3.13; Si5 -1.00 -0.63 1.76; I6 -1.40 -3.20 2.64; I7 -3.46 0.24 2.59; Hf(s) -0.62 -0.48 -0.85; Hf(s) -1.25 -3.75 -0.29; Hf(s) -3.61 0.86 -0.27"}, "run_times": ["a search for a fragment's poses with the learned potential PET-MAD (55 atoms): 212 s on 16 vCPUs (AMD EPYC).", "relaxations with a learned potential, and not DFT (55 atoms): 13 s on one shared H100.", "rev-vdW-DF2 relaxation of a slab, 3 runs (48 to 55 atoms): 69 to 203 s each on 16 vCPUs (AMD EPYC, Intel Xeon).", "rev-vdW-DF2 single point on a slab, with a search for lower electronic states, 3 runs (48 to 55 atoms): 25 to 1,037 s each on 16 vCPUs (Intel Xeon).", "r²SCAN+rVV10 single point on a slab, with a search for lower electronic states, 2 runs (48 to 55 atoms): 90 to 160 s each on 16 vCPUs (AMD EPYC).", "optB88-vdW single point on a slab, with a search for lower electronic states, 2 runs (48 to 55 atoms): 50 to 135 s each on 16 vCPUs (AMD EPYC, Intel Xeon).", "RPBE single point on a slab, with a search for lower electronic states, 2 runs (48 to 55 atoms): 24 to 52 s each on 16 vCPUs (AMD EPYC, Intel Xeon).", "rev-vdW-DF2 force constants of an adsorbate by finite differences in the DFT code, 2 runs (55 atoms): 311 to 569 s each on 16 vCPUs (Intel Xeon)."]}